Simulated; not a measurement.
{"formula": "InSbS3", "space_group": "Pnma", "property": "point defect", "of": {"defect": "Sn on In's site"}, "method": {"name": "DD-RSH-CAM supercell at one k-point, with the atoms relaxed from where r²SCAN+rVV10 left them after a search in PBEsol, and corrected for its size, with r²SCAN+rVV10's changes of energy in a larger supercell of 120 atoms", "program": "VASP 6.6.1, with our DFT code for the band gap and the permittivities, and pydefect 0.10.1 for the correction", "known_error": "Seventeen donors' levels were 0.19 eV from measured ones on average, but the six deeper than 0.1 eV were 0.4 off and the worst 1.7; those tests had no larger supercell and no relaxation in the hybrid."}, "notes": ["Charges from +1 to −1 were calculated, in a supercell of 60 atoms whose images lie 10.1 Å apart. There, at one mean-value k-point, away from Γ, VASP relaxed 15 defect structures with PBEsol, and then, with r²SCAN+rVV10, the best at each charge that the defect held. A relaxation stops, often at its first step in the second functional, once it is predicted to gain under 4 meV more in the first or 8 meV in the second, and that gain is counted. One that runs out of steps may have up to 50 meV left. The size correction (after Kumagai and Oba) uses a static permittivity of 16 to 37 by axis.", "Only the nearest neighbours are listed, so longer bonds may be left out.", "The remaining notes are on the crystal's structure and ground state.", "The gap in r²SCAN+rVV10 is typically 20 to 30% too narrow, by our tests."], "caution": "The crystal's structure or ground state is in some doubt; see the notes after the results.", "values": {"host_band_gap_eV": 2.24, "stable_charges": [1, -1], "further_charges_may_be_stable": true, "transition_levels": [{"charges": "+1/-1", "above_valence_band_eV": 1.99, "below_conduction_band_eV": 0.25}]}, "structure": {"cell": {"a": 9.325, "b": 3.824, "c": 13.277}, "sites": [["In", "4c", 0.1526, 0.25, 0.0438], ["Sb", "4c", 0.0268, 0.25, 0.6505], ["S", "4c", 0.001, 0.25, 0.8833], ["S", "4c", 0.1587, 0.25, 0.484], ["S", "4c", 0.3094, 0.25, 0.2082]], "relaxed_in": "r²SCAN+rVV10", "starting_structure": "a calculated one from the Materials Project"}, "ground_state": {"method": "r²SCAN+rVV10", "program": "our DFT code", "energy_above_hull_meV_per_atom": 0, "magnetic_order": "none"}, "notes_on_the_results": {"notes": ["VASP then relaxed the perfect cell and four of the defect's structures in DD-RSH-CAM, on the same lattice but without dispersion forces. The perfect cell's atoms moved by up to 0.06 Å, which gained 0.40 eV, and the defect's structures were given the same moves beforehand. The valence-band top is the perfect cell's highest level, moved by r²SCAN's step from its k-point to the true top. The gap of 2.24 eV is DD-RSH-CAM's by our DFT code on r²SCAN's structure, less the 0.04 eV by which relaxing narrowed it at the cell's k-point. These values leave out spin–orbit coupling, which narrows the ground state's gap by 0.03 eV. DD-RSH-CAM's share of exact exchange falls from 100% at short range to 12% at long range, which is the inverse of the crystal's electronic permittivity, and is half way between at 0.4 Å.", "With r²SCAN+rVV10, VASP also relaxed the states that are stable or nearly so in a larger supercell, of 120 atoms whose images lie 14.8 Å apart, and corrected them likewise. That changed their energies by −0.02 eV at +1, +0.01 eV at 0 and −0.06 eV at −1. DD-RSH-CAM wasn't run in that cell, and its energies at those charges are given the same changes.", "As the Fermi level rises through the gap, the defect's charge goes from +1 to −1. (+1/−1) lies 1.99 eV above the valence-band top and 0.25 eV below the conduction-band bottom. It takes more than one electron at once, but there the charge 0 lies 0.04 eV higher, so near that a negative U isn't shown.", "Counting from the valence-band top, the study from r²SCAN+rVV10's energies, in HSE06's gap of 2.1 eV, has (+1/−1) at 1.84 eV. That puts (+1/−1) 0.30 eV below HSE06's conduction-band bottom.", "At a charge of +1, it has 6 S at 2.49 to 2.66 Å, where In had 6 S at 2.55 to 2.73 Å. At a charge of −1, it has 6 S at 2.67 to 2.92 Å, where In had 6 S at 2.55 to 2.73 Å.", "The defect's own relaxation in DD-RSH-CAM gained 0.01 eV at +1, 0.01 eV at 0 and 0.02 eV at −1.", "The following capture's numbers are only for information, and aren't settled, since one of its two states isn't counted as stable. At a charge of −1 the defect can capture a hole from the valence-band top, which frees 1.94 eV. The atoms then move, by 2.9 amu^½ Å in mass-weighted distance, and give 0.49 eV to phonons, so the emission peaks at 1.46 eV. Of that relaxation, 0.13 eV is the correction for the cell's size, mostly for the ions' polarisation beyond it. The motion and its forces are only those within the cell. By the forces that set off that motion, the phonons' mean energy is 28 meV, and so the Huang–Rhys factor is 17. That makes the band 0.28 eV wide at half its height in the cold, and 0.39 eV at 300 K. The two states' parabolas cross 1.1 eV up, which is the classical barrier to capture without light. Any error in DD-RSH-CAM's gap passes into these energies. This capture is at the level (0/−1), 1.94 eV above the valence-band top and 0.29 eV below the conduction-band bottom. That isn't among the levels above, since the state at a charge of 0 misses being stable by 0.04 eV where it comes nearest. In that state, with one unpaired electron and 40% of the atoms' spin on one Sn, it has 6 S at 2.56 to 2.81 Å, where In had 6 S at 2.55 to 2.73 Å.", "The remaining notes are on the crystal's structure and ground state.", "Learned potentials relaxed some other structures of this formula and put them higher, and DFT didn't calculate them, so one may still be lower."]}, "run_times": {"this_property": ["Our DFT code, r²SCAN DFPT permittivity and Born charges with their ground state (20 atoms, 36 k-points, further k-points of its own for the field's response): 55 s on 16 vCPUs (AMD EPYC).", "Our DFT code, RPA@r²SCAN dielectric matrix at one q-point with its ground state (20 atoms, 2 k-points, 1,975 empty bands, 150 eV screening cutoff): 87 s on 16 vCPUs (AMD EPYC).", "Our DFT code, DD-RSH-CAM single point (20 atoms, 24 k-points): 2.7 min on 16 vCPUs (AMD EPYC).", "Our DFT code, DD-RSH-CAM's screened stand-in single point with band energies (20 atoms, 24 k-points, bands at 7 k-points): 4.9 min on 16 vCPUs (AMD EPYC).", "Our DFT code, r²SCAN single point, 2 runs (20 atoms): 11 s (20 k-points) and 27 s (84 k-points) on 4 vCPUs (AMD EPYC).", "Our DFT code, r²SCAN single point with band energies, 2 runs (20 atoms, 20 k-points): 8 s (bands at 24 k-points) and 14 s (bands at 67 k-points) on 16 vCPUs (AMD EPYC).", "Our DFT code, r²SCAN single point with band energies (20 atoms, 48 k-points, bands at 4 k-points): 20 s on 4 vCPUs (AMD EPYC).", "Our DFT code, HSE06 single point with band energies (20 atoms, 24 k-points, bands at 7 k-points): 4.7 min on 16 vCPUs (AMD EPYC).", "Our DFT code, r²SCAN DFPT Γ-point phonons, permittivity and Born charges with their ground state (20 atoms, 36 k-points, further k-points of its own for the field's response): 95 s on 16 vCPUs (AMD EPYC).", "pydefect, finite-size charge corrections, 27 runs: 2 to 4 s each on 4 vCPUs, summing to 74 s.", "Its runs, timed or not, include those on the perfect crystal, and the semilocal search for the defect's structures."]}}